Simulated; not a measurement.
{"property": "formation energy and charge levels of a defect in a 2D semiconductor or insulator", "host": "monolayer MoS₂ (2H) under 2% biaxial compression", "formula": "MoS2", "defect": "Cr on a site of Mo", "symbol": "Cr_Mo", "series": ["Atoms on a site of Mo, in monolayer MoS₂ under 2% biaxial compression, with what is put in changing", "Cr_Mo in monolayer MoS₂, with the biaxial strain changing"], "method": "Plane-wave PAW DFT in our DFT code, on a free-standing monolayer that repeats only in its plane, with no symmetry and no vibrations. r²SCAN+rVV10 made 69 rough relaxations in a cell of 48 sites at one k-point, from different sites, remade bonds, random moves and net spins, and from the lowest neutral shapes among 120 relaxations in a learned potential. The search had no starts from the learned potential PET-MAD. In 3,051 other cases its starts gave a neutral form over 0.1 eV (4% of a typical gap) below the other first starts' in 1.0%, and such a form of another defect in 2.4%. That test covered only neutral states. r²SCAN+rVV10 relaxed the lowest few at each charge in the main cell of 108 sites at Γ, and HSE06, which has no dispersion here, relaxed the lowest few of those, and each charge's shape at the next. r²SCAN+rVV10 also tried HSE06's lowest. rev-vdW-DF2 relaxed only r²SCAN+rVV10's lowest, or failing that HSE06's. Each of these three functionals has its own lattice, which is strained and held. Forces were brought under 0.025 eV/Å. The charges from −2 to +2 were tried. The screened hybrid is a single point on HSE06's structure. It is r²SCAN with a share of exact exchange that follows the sheet's calculated screening, from 6% at short range to 100% at long range. Spin–orbit coupling is only in the values that name it, which are single points with any moment along the normal. Each listed charge's lowest state in the main cell was tested by our DFT code's search for lower electronic states. A charged cell is corrected to a lone defect by our own form of the dielectric-slab correction (after Komsa and others, Phys. Rev. X 4, 031044), with r²SCAN+rVV10's static polarisabilities and the far atoms' potentials.", "lab_check_and_known_error": "This kind missed its lab check for levels, sites and ionisation energies, and passed it for the type of doping. The levels were measured by tunnelling in Mo and W dichalcogenides on substrates, while these sheets are free, and are themselves uncertain by 0.1 to 0.35 eV. With spin–orbit shifts added, HSE06's one-electron levels missed 21 measured depths by 0.30 eV on average (14% of the gap, against a mark of 10%), mostly by being shallower, and ordered 87% of clearly different pairs rightly. Its charge transition levels missed 12 by 0.29 eV (15%), the screened hybrid's by 0.27 (14%), and both ordered only 55% rightly. HSE06 had the measured type of doping in 24 of 26 cases, and the site, shape or spin in 10 of 14, some of them measured on thicker crystals, and two hosts' ionisation energies missed by 3% on average. Before doubtful measurements were set aside those were 25 of 29, 10 of 15 and, for three hosts, 6%. No formation energy was checked against a measurement. In r²SCAN+rVV10, and mostly in Mo and W dichalcogenides, a cell about twice as large moved formation energies and levels by 0.02 eV on average (under 1% of the mean energy or gap), though a shallow carrier's can move by 0.2. In that functional VASP repeated 49 formation energies to 0.02 eV on average (0.7% of their mean size), and 99 levels to under 0.01 eV (0.3% of the gap). In 59 cases from across this kind, a search with three times the starts found an HSE06 state that was over 0.1 eV lower (4% of a typical gap) at 10 of 195 charges, by up to 0.85 eV, though at none in a Mo or W dichalcogenide.", "definitions": "A defect counts as named while its guests stay near their sites and no other atom leaves its own by most of a bond. Other defects of the same atoms, such as swaps, weren't searched in full. Charge transition levels are thermodynamic, between the lowest shapes and spins found at each charge, and include the weakly screened energy of charging a sheet in vacuum. Of the band gaps, only the screened hybrid's and G₀W₀'s have that energy too, so a level just beyond another method's edge (a negative depth) can be inside a free sheet's gap. The screened hybrid's depths can be a few tenths of an eV too large, as its gap is mostly wider than G₀W₀'s and lacks spin–orbit coupling. A substrate or a dielectric would narrow the gap, and make donors and acceptors shallower. A carrier spreads over the cell if its mean weight on the outer half of the atoms is over 60% of that on all. A charge that is only such a carrier isn't counted, and a method that doesn't hold a charge has no value for its levels. A defect that is positive at mid-gap acts as a donor, and one that is negative as an acceptor, while a neutral one may still be a deep trap. There two charges are given where a level lies within 0.1 eV, and a neutral defect's spread carrier counts as given up. The screening length is 2π times the in-plane polarisability. One-electron levels are Kohn–Sham eigenvalues above that method's valence band, aligned by the far atoms with no charge correction. They're among the ten bands on either side of the last filled one, less those that spread over the cell. Without spin or spin–orbit coupling each holds two electrons. HSE06's solid reservoirs have r²SCAN+rVV10's cells, which are scaled to its own minimum unless they hold layers, chains or molecules. In a limit that is rich in one of the host's elements, the monolayer sets the other's, and no further compound is considered. A method in which the monolayer is unstable against its elements has no such limits. Heights count from the bent sheet, and nearest atoms are in Å from the defect's middle, with z along the normal. Moments are Hirshfeld's. A small v is a vacancy.", "notes": ["The functionals differ over magnetic metals, and HSE06 suits them least, so formation energies from metallic Cr are less sure, though the levels don't rest on that. In HSE06, r²SCAN+rVV10 and rev-vdW-DF2 that metal has 3.2, 2.4 and 0.7 μB, and a cohesion of 2.8, 3.7 and 4.3 eV an atom.", "Cr_Mo(+1) has opposed moments in HSE06, which favours them, so it may be a broken-symmetry stand-in for the true spin state.", "Cr_Mo(0) has opposed moments in HSE06, which favours them, so it may be a broken-symmetry stand-in for the true spin state. Its largest moment is 1.6 μB there, and 0.0 in r²SCAN+rVV10.", "Cr_Mo(-1) has opposed moments in HSE06, which favours them, so it may be a broken-symmetry stand-in for the true spin state. Its largest moment is 1.7 μB there, and 1.3 in r²SCAN+rVV10.", "At the charge +2, r²SCAN+rVV10 didn't hold a further hole at the defect.", "In the screened hybrid the charge +1 is stable over less than 0.15 eV, which is within the method's error."], "host_values": {"lattice_constants_Å": {"HSE06": [3.087], "r²SCAN+rVV10": [3.109], "rev-vdW-DF2": [3.107]}, "bonds_in_HSE06_Å": {"Mo–S": [2.37]}, "band_gap_eV": {"HSE06": 2.5, "screened hybrid": 3.01, "r²SCAN+rVV10": 2.03, "rev-vdW-DF2": 1.81, "r²SCAN+rVV10 with spin–orbit coupling": 1.92}, "valence_band_from_the_vacuum_eV": {"HSE06": -6.28, "screened hybrid": -6.58, "r²SCAN+rVV10": -6.1, "rev-vdW-DF2": -6.07, "r²SCAN+rVV10 with spin–orbit coupling": -6.03}, "static_screening_length_in_r²SCAN+rVV10_Å": 41.1, "formation_energy_eV_per_formula_unit": {"HSE06": -2.88, "r²SCAN+rVV10": -2.73, "rev-vdW-DF2": -2.64}}, "formation_energy_when_neutral_eV": {"from bcc Cr and bcc Mo": {"HSE06": 1.76, "r²SCAN+rVV10": 0.97, "rev-vdW-DF2": 0.62}, "on the two limits": "They are lower bounds, since a guest's own compounds with the host's elements may form first, which can raise them by several eV.", "Mo-rich, with Cr from bcc Cr": {"HSE06": 1.76, "r²SCAN+rVV10": 0.97, "rev-vdW-DF2": 0.62}, "S-rich, with Cr from bcc Cr": {"HSE06": -1.12, "r²SCAN+rVV10": -1.76, "rev-vdW-DF2": -2.02}}, "charge_with_the_Fermi_level_at_mid_gap": {"HSE06": "0", "screened hybrid": "0", "r²SCAN+rVV10": "0", "rev-vdW-DF2": "0"}, "charges_stable_within_the_gap": {"HSE06": [0, -1], "screened hybrid": [1, 0, -1]}, "charge_transition_levels": [{"transition": "(+1/0)", "from_the_vacuum_eV": {"HSE06": -6.49, "screened hybrid": -6.51}, "above_the_valence_band_eV": {"HSE06": -0.2, "screened hybrid": 0.07}, "below_the_conduction_band_eV": {"HSE06": 2.7, "screened hybrid": 2.95}}, {"transition": "(0/-1)", "from_the_vacuum_eV": {"HSE06": -4.41, "screened hybrid": -4.3, "r²SCAN+rVV10": -4.24, "rev-vdW-DF2": -4.09, "r²SCAN+rVV10 with spin–orbit coupling": -4.24}, "above_the_valence_band_eV": {"HSE06": 1.87, "screened hybrid": 2.28, "r²SCAN+rVV10": 1.86, "rev-vdW-DF2": 1.98, "r²SCAN+rVV10 with spin–orbit coupling": 1.79}, "below_the_conduction_band_eV": {"HSE06": 0.63, "screened hybrid": 0.74, "r²SCAN+rVV10": 0.17, "rev-vdW-DF2": -0.17, "r²SCAN+rVV10 with spin–orbit coupling": 0.13}}, {"transition": "(-1/-2)", "from_the_vacuum_eV": {"HSE06": -3.36, "screened hybrid": -3.27, "r²SCAN+rVV10": -3.27, "rev-vdW-DF2": -3.23, "r²SCAN+rVV10 with spin–orbit coupling": -3.27}, "above_the_valence_band_eV": {"HSE06": 2.92, "screened hybrid": 3.31, "r²SCAN+rVV10": 2.83, "rev-vdW-DF2": 2.84, "r²SCAN+rVV10 with spin–orbit coupling": 2.76}, "below_the_conduction_band_eV": {"HSE06": -0.42, "screened hybrid": -0.29, "r²SCAN+rVV10": -0.81, "rev-vdW-DF2": -1.03, "r²SCAN+rVV10 with spin–orbit coupling": -0.84}}], "agreement_of_the_methods": "HSE06, r²SCAN+rVV10 and rev-vdW-DF2 agree on the sign of the formation energy from the elements, and span 1.14 eV, or 65% of the largest. HSE06, screened hybrid, r²SCAN+rVV10 and rev-vdW-DF2 agree on its charge at mid-gap. From the vacuum, the 2 functionals' (+1/0) levels span 0.02 eV, or 1% of HSE06's gap. From the vacuum, the 4 functionals' (0/-1) levels span 0.32 eV, or 13% of HSE06's gap. From the vacuum, the 4 functionals' (-1/-2) levels span 0.13 eV, or 5% of HSE06's gap.", "states": [{"charge": 1, "method": "HSE06", "net_spin_μB": 1, "structure": "One Cr lies on a site of Mo, with 6 S at 2.29 (×2) and 2.33 (×4) Å and 6 Mo at 3.04 (×2), 3.10 (×2) and 3.14 (×2) Å.", "largest_moments_μB": ["Cr 1.79", "Mo -0.16", "Mo -0.16", "Mo -0.16", "Mo -0.16", "S -0.08", "S -0.08"], "Bader_charges_e": ["Cr +1.19"], "one_electron_levels_in_the_gap_eV": {"HSE06": ["1.46: up, empty, 47% on Mo, 35% on S, 18% on Cr", "1.80: up, empty, 44% on Mo, 36% on S, 20% on Cr", "1.84: up, empty, 41% on Mo, 37% on S, 23% on Cr", "0.37: down, empty, 58% on Mo, 32% on S, 9% on Cr"]}, "charge_correction_eV": 0.76, "nearest_atoms": ["Cr 0.00 0.00 0.00", "S 1.46 -0.84 1.54", "S 1.46 -0.84 -1.54", "S -0.03 1.76 1.52", "S -1.54 -0.85 1.52", "S -1.54 -0.85 -1.52", "S -0.03 1.76 -1.52", "Mo 1.49 -2.65 0.00", "Mo 3.04 0.03 0.00", "Mo 1.52 2.70 0.00", "Mo -1.57 -2.67 0.00", "Mo -1.57 2.72 0.00", "Mo -3.14 0.00 0.00"]}, {"charge": 0, "method": "HSE06", "net_spin_μB": 0, "structure": "One Cr lies on a site of Mo, with 6 S at 2.30 Å and 6 Mo at 3.08 Å.", "largest_moments_μB": ["Cr 1.56", "Mo -0.16", "Mo -0.16", "Mo -0.16", "Mo -0.16", "Mo -0.16", "Mo -0.16"], "Bader_charges_e": ["Cr +1.18"], "one_electron_levels_in_the_gap_eV": {"HSE06": ["1.83: up, empty, 53% on Mo, 31% on S, 16% on Cr", "2.05 (×2): up, empty, 38% on Mo, 38% on S, 24% on Cr"], "r²SCAN+rVV10 with spin–orbit coupling": ["1.67 (×2): empty", "1.82 (×2): empty", "1.86 (×2): empty"]}, "nearest_atoms": ["Cr 0.00 0.00 0.00", "S -1.49 -0.86 1.53", "S -1.49 -0.86 -1.53", "S 0.00 1.72 1.53", "S 0.00 1.72 -1.53", "S 1.49 -0.86 1.53", "S 1.49 -0.86 -1.53", "Mo 1.54 2.67 0.00", "Mo -1.54 2.67 0.00", "Mo -3.08 0.00 0.00", "Mo -1.54 -2.67 0.00", "Mo 1.54 -2.67 0.00", "Mo 3.08 0.00 0.00"]}, {"charge": -1, "method": "HSE06", "net_spin_μB": 1, "structure": "One Cr lies 0.13 Å sideways from a site of Mo, with 6 S at 2.28 (×2) and 2.32 (×4) Å and 6 Mo at 3.00 (×2), 3.07 (×2) and 3.24 (×2) Å.", "largest_moments_μB": ["Cr 1.74", "Mo -0.15", "Mo -0.15", "Mo -0.11", "Mo -0.11", "S -0.06", "S -0.06"], "Bader_charges_e": ["Cr +1.22"], "one_electron_levels_in_the_gap_eV": {"HSE06": ["1.09: up, filled, 50% on Mo, 36% on S, 14% on Cr", "2.15: up, empty, 45% on Mo, 34% on S, 21% on Cr", "2.40: up, empty, 42% on S, 40% on Mo, 17% on Cr", "0.04: down, filled, 59% on Mo, 32% on S, 9% on Cr", "0.16: down, filled, 64% on Mo, 29% on S, 7% on Cr", "0.43: down, filled, 59% on Mo, 34% on S, 8% on Cr"], "r²SCAN+rVV10 with spin–orbit coupling": ["0.08: filled", "0.36: filled", "1.26: filled", "1.73: empty", "1.90: empty"]}, "charge_correction_eV": 0.8, "nearest_atoms": ["Cr 0.00 0.00 0.00", "S 0.14 1.76 1.51", "S 0.13 1.76 -1.51", "S 1.59 -0.76 1.51", "S 1.59 -0.76 -1.51", "S -1.44 -0.83 1.55", "S -1.44 -0.83 -1.55", "Mo -2.99 0.05 0.00", "Mo -1.46 -2.62 0.00", "Mo -1.42 2.72 0.00", "Mo 1.65 -2.59 0.00", "Mo 3.23 0.11 0.00", "Mo 1.71 2.75 0.00"]}, {"charge": -2, "method": "HSE06", "net_spin_μB": 2, "structure": "One Cr lies 0.12 Å sideways from a site of Mo, with 6 S at 2.31 (×4) and 2.34 (×2) Å and 6 Mo at 3.00 (×2), 3.13 (×2) and 3.23 (×2) Å.", "largest_moments_μB": ["Cr 2.02", "Mo 0.13", "Mo 0.12", "Mo -0.07", "Mo -0.07", "Mo -0.06"], "Bader_charges_e": ["Cr +1.28"], "one_electron_levels_in_the_gap_eV": {"HSE06": ["1.38: up, filled, 42% on Mo, 40% on S, 17% on Cr", "1.42: up, filled, 54% on Mo, 32% on S, 14% on Cr", "0.29: down, filled, 57% on Mo, 32% on S, 11% on Cr", "0.56 (×2): down, filled, 57% on Mo, 34% on S, 8% on Cr"], "r²SCAN+rVV10 with spin–orbit coupling": ["0.20: filled", "0.45: filled", "0.49: filled", "1.49: filled", "1.56: filled"]}, "charge_correction_eV": 3.2, "nearest_atoms": ["Cr 0.00 0.00 0.00", "S 1.56 -0.89 1.49", "S 1.56 -0.89 -1.50", "S 0.12 1.71 1.55", "S 0.12 1.71 -1.55", "S -1.42 -0.95 1.55", "S -1.42 -0.95 -1.55", "Mo -3.00 -0.07 0.00", "Mo -1.43 2.64 0.00", "Mo 3.22 -0.03 0.00", "Mo 1.65 -2.77 0.00", "Mo -1.44 -2.78 0.00", "Mo 1.69 2.65 0.00"]}], "run_times": ["r²SCAN+rVV10 single point in our DFT code (48 atoms): 12 s on 4 vCPUs (AMD EPYC).", "r²SCAN+rVV10 rough relaxations of the search, up to eight in turn, in our DFT code, 17 runs (48 atoms): 74 to 1,465 s each on 4 vCPUs (AMD EPYC 9755).", "relaxations with a learned potential, and not DFT (48 atoms): 4 s on one shared H100.", "r²SCAN+rVV10 single point in our DFT code, 5 runs (108 atoms): 25 to 122 s each on 16 vCPUs (AMD EPYC, AMD EPYC 9755).", "r²SCAN+rVV10 relaxation in our DFT code, 5 runs (108 atoms): 94 to 235 s each on 16 vCPUs (AMD EPYC 9755).", "HSE06 single point in our DFT code (108 atoms): 11 s on one H200.", "HSE06 relaxation in our DFT code, 6 runs (108 atoms): 11 to 39 s each on one H100.", "HSE06 search for a lower electronic state in our DFT code, 4 runs (108 atoms): 35 to 52 s each on one H100.", "screened hybrid single point in our DFT code (108 atoms): 22 s on one H200.", "screened hybrid single point with a search for a lower electronic state in our DFT code, 4 runs (108 atoms): 76 to 81 s each on one H100.", "rev-vdW-DF2 single point in our DFT code (108 atoms): 20 s on 16 vCPUs (AMD EPYC).", "rev-vdW-DF2 relaxation with a search for a lower electronic state in our DFT code, 4 runs (108 atoms): 74 to 239 s each on 16 vCPUs (AMD EPYC 9755).", "r²SCAN+rVV10 search for a lower electronic state in our DFT code, 3 runs (108 atoms): 290 to 596 s each on 16 vCPUs (AMD EPYC 9755).", "r²SCAN+rVV10 spin–orbit single point in our DFT code (108 atoms): 13 s on one H200.", "r²SCAN+rVV10 spin–orbit single point with a search for a lower electronic state in our DFT code, 3 runs (108 atoms): 17 to 30 s each on one H100."]}